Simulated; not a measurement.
{"formula": "YNi4B", "space_group": "P6/mmm", "property": "relaxed structure and formation energy", "method": {"name": "r²SCAN", "program": "dft", "known_error": "On alloys and other crystals with few anions or none in our tests, it missed measured formation enthalpies by 0.05 eV per atom and volumes by 1.5% on average. Its competing phases and elements may have used one too. Put on one zero, their energies agreed within 0.13 meV per atom in nine of ten, but about one magnetic run in fifty ended in another state."}, "notes": ["A learned potential took the relaxation's first steps, and DFT finished it. No distortion of lower symmetry was looked for, except any that an order of spins or orbitals brings, so the crystal may be unstable against one.", "The hull is built from a list of measured and predicted phases of these elements, in the same method. Most of those were relaxed by a learned potential and then loosely by DFT, which in a few left the potential's cell as it was.", "In our tests the cohesive energies of 22 transition metals missed by 0.4 eV per atom on average, and a compound carries its elements' errors in proportion.", "The states at the Fermi level are averaged over about 0.1 eV.", "A label such as Y1 counts that element's sites, in the structure's order."], "caution": "Some of these results are doubtful; see the notes after them.", "values": {"formation_energy_eV_per_atom": -0.464, "energy_above_hull_meV_per_atom": 0, "cohesive_energy_eV_per_atom": 5.28, "band_gap_eV": 0.0, "states_at_fermi_level_per_eV_per_atom": 0.38, "unenhanced_sommerfeld_coefficient_mJ_per_K2_per_mol_of_atoms": 0.88, "density_g_per_cm3": 7.62, "volume_Å3_per_atom": 12.15, "magnetic_order": "none", "dimensions_of_bonding": 3, "is_polar": false, "nearest_neighbours_Å": {"Ni–B": 2.02, "Ni–Ni": 2.46, "Y–B": 2.86, "Y–Ni": 2.86}, "neighbours": {"Y1": "18 Ni (6 at 2.86 and 12 at 3.19 Å) and 2 Y at 3.44 Å", "Y2": "6 B at 2.86 Å, 12 Ni at 2.86 Å and 2 Y at 3.44 Å", "Ni1": "9 Ni (6 at 2.46 and 3 at 2.86 Å) and 3 Y at 2.86 Å", "Ni2": "2 B at 2.02 Å (90° apart), 6 Ni (2 at 2.46 and 4 at 2.47 Å) and 4 Y (2 at 2.86 and 2 at 3.19 Å) [1 more Ni at 2.87 Å]", "B": "6 Ni at 2.02 Å and 3 Y at 2.86 Å [BNi₆Y₃ tricapped trigonal prism]"}, "lowest_mixture_of_other_formulas": [{"formula": "Y5Ni19B6", "space_group": "P6/mmm", "share_of_atoms": 0.625, "formation_energy_eV_per_atom": -0.465, "structure_is_by_analogy": true}, {"formula": "Y3Ni13B2", "space_group": "P6/mmm", "share_of_atoms": 0.375, "formation_energy_eV_per_atom": -0.404, "structure_is_from": "the Materials Project"}], "energy_above_that_mixture_meV_per_atom": -22}, "measured": ["Measurements find no magnetic order, at 5 K, from the magnetic susceptibility (Hong et al., Journal of Applied Physics, 1993).", "The measured Debye temperature is 458 K, from the low-temperature heat capacity (Hong et al., Journal of Applied Physics, 1993).", "The measured Sommerfeld coefficient is 14.1 mJ/K² per mole of formula units, at a low temperature, from the heat capacity (Hong et al., Journal of Applied Physics, 1993).", "Measured: Sommerfeld coefficient 2.35 mJ/(K² mol of atoms) (at a low temperature, from the heat capacity).", "Measured: band gap 0 eV (a metal, no gap)."], "structure": {"cell": {"a": 4.946, "c": 6.882}, "sites": [["Y", "1a", 0, 0, 0], ["Y", "1b", 0, 0, 0.5], ["Ni", "2c", "1/3", "2/3", 0], ["Ni", "6i", 0.5, 0, 0.2918], ["B", "2d", "1/3", "2/3", 0.5]], "relaxed_in": "r²SCAN", "before_relaxation": {"source": "a calculated one from the Materials Project", "space_group": "P6/mmm", "cell": {"a": 4.945, "c": 6.878}, "sites": [["Y", "1a", 0, 0, 0], ["Y", "1b", 0, 0, 0.5], ["Ni", "2c", "1/3", "2/3", 0], ["Ni", "6i", 0.5, 0, 0.2916], ["B", "2d", "1/3", "2/3", 0.5]]}}, "notes_on_the_results": {"notes": ["The formation energy is relative to hcp Y (ferromagnetic in r²SCAN, unlike the real metal; the moments lower it by about 40 meV per atom), ferromagnetic fcc Ni and α-rhombohedral B.", "Another structure of this formula, one built by analogy with a form of NdNi₄B, in space group Imma, lies 1 meV per atom above the crystal, which counts as a tie, and has nearly the same volume.", "The relaxed crystal is itself among the listed phases, one from the Materials Project, and the Materials Project or the COD lists a sample in its space group.", "No lower state came from starting with parallel or opposed spins."]}, "run_times": {"relaxation_and_ground_state": ["r²SCAN single point, 10 runs (12 atoms): from 8 s (245 k-points, light settings) to 18 s (245 k-points, spin-polarised, light settings) on 4 vCPUs (AMD EPYC), summing to 2.0 min.", "r²SCAN single point, 4 runs (24 atoms, spin-polarised, light settings): from 8 s (147 k-points) to 20 s (144 k-points) on 16 vCPUs (AMD EPYC), summing to 57 s.", "r²SCAN relaxation (12 atoms, 384 k-points, 5 steps): 7 s on 16 vCPUs (AMD EPYC).", "r²SCAN single point with band energies (12 atoms, 384 k-points, bands at 146 k-points): 10 s on 16 vCPUs (AMD EPYC).", "Together these used 28 vCPU-minutes."]}}